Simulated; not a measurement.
{"formula": "Mg2HgCdS4", "space_group": "I-42m", "property": "surface energy and band edges", "of": {"face": "(1 1 0)", "termination": "half a plane of Mg2S2, with HgCdS2 at 2.06 Å beneath it as cut"}, "method": {"name": "r²SCAN on a slab", "program": "dft"}, "notes": ["Those differ slightly, which adds to the error of any difference between the runs, and can by itself fail a check.", "The cut leaves half of one plane on each side, and a face that ends in a whole plane can have very different values.", "The cut breaks 8.5 Mg–S (2.45 Å) and 4.3 Cd–S (2.54 Å) bonds per nm², for the two new faces together.", "The slab is bare and stoichiometric. A learned potential (PET-OMat) chose its cut and starting positions, from which r²SCAN relaxed it.", "The values leave out spin–orbit coupling.", "The remaining notes are on the crystal's structure and ground state.", "The gap in r²SCAN is typically 20 to 30% too narrow, by our tests."], "caution": "Some of these results are doubtful; see the notes after them.", "structure": {"cell": {"a": 5.799, "c": 11.475}, "sites": [["Mg", "4d", 0, 0.5, 0.25], ["Hg", "2a", 0, 0, 0], ["Cd", "2b", 0, 0, 0.5], ["S", "8i", 0.2479, 0.2479, 0.3673]], "relaxed_in": "r²SCAN", "starting_structure": "a calculated one from the Alexandria database", "slab": {"atoms": 24, "thickness_A": 12.3, "surface_cell": {"a": 7.05, "b": 7.05, "gamma": 108.9}}}, "values": {"surface_energy_J_per_m2": null, "ionisation_energy_eV": null, "electron_affinity_eV": null}, "ground_state": {"method": "r²SCAN", "program": "dft", "energy_above_hull_meV_per_atom": 27, "magnetic_order": "none"}, "notes_on_the_results": {"notes": ["More than 3.5 Å below the face, neighbouring atoms move 0.5 Å against each other as the slab relaxes, so it may no longer be a piece of this crystal. So its figures are unreliable, and none is given as a value."], "on_the_method": {"known_error": "None applies, since it gives no value."}}, "run_times": {"this_property": ["The learned potential PET-OMat, first guess at the structure, which DFT may not use (8 atoms): 13 s on 4 vCPUs (AMD EPYC).", "The learned potential PET-OMat, screening and relaxations of candidate slabs, 3 runs (at most 128 atoms): from 43 s (1 face) to 4.2 min (13 faces) on 16 vCPUs, summing to 5.7 min.", "r²SCAN relaxation in a fixed cell, 5 runs (cell with vacuum): from 17 s (24 atoms, 9 k-points, 4 steps) to 56 s (72 atoms, 3 k-points, 5 steps) on 16 vCPUs (AMD EPYC), summing to 2.5 min.", "r²SCAN single point, 7 runs: from 20 s (40 atoms, 9 k-points, cell with vacuum) to 1.7 min (64 atoms, 49 k-points, cell with vacuum) on 16 vCPUs, summing to 5.7 min.", "r²SCAN single point, 7 runs: from 9 s (8 atoms, 54 k-points) to 48 s (48 atoms, 3 k-points, cell with vacuum) on 4 vCPUs (AMD EPYC), summing to 3.0 min.", "r²SCAN single point with band energies, 2 runs (cell with vacuum): 46 s (40 atoms, 9 k-points, bands at 13 k-points) and 2.5 min (72 atoms, 8 k-points, bands at 18 k-points) on 16 vCPUs (AMD EPYC).", "r²SCAN single point with band energies, 2 runs (8 atoms, bands at 1 k-point): 6 s (32 k-points) and 10 s (75 k-points) on 4 vCPUs (AMD EPYC).", "HSE06 single point with band energies (8 atoms, 75 k-points, bands at 1 k-point): 32 s on 16 vCPUs (AMD EPYC).", "HSE06 single point, 3 runs (cell with vacuum): from 2.8 min (24 atoms, 4 k-points) to 38 min (48 atoms, 3 k-points) on 16 vCPUs (AMD EPYC), summing to 64 min.", "r²SCAN relaxation in a fixed cell, 2 runs (4 k-points, cell with vacuum): 3.7 min (64 atoms, 6 steps) and 3.8 min (48 atoms, 7 steps) on 16 vCPUs (AMD EPYC).", "r²SCAN single point, 2 runs (9 k-points, cell with vacuum): 50 s (48 atoms) and 1.7 min (64 atoms) on 16 vCPUs (AMD EPYC).", "r²SCAN single point (48 atoms, 4 k-points, cell with vacuum): 1.7 min on 4 vCPUs (AMD EPYC).", "r²SCAN single point with band energies (64 atoms, 9 k-points, bands at 16 k-points, cell with vacuum): 6.4 min on 16 vCPUs (AMD EPYC).", "Together these used 27 vCPU-hours.", "These runs were for 4 cuts of its faces together."]}}